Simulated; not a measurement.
{"formula": "RbIrS2", "space_group": "R3m", "property": "relaxed structure and formation energy", "method": {"name": "r²SCAN", "program": "dft", "known_error": "On compounds other than oxides and halides in our tests, it missed measured formation enthalpies by 0.06 eV per atom and volumes by 1.6% on average. Its competing phases and elements may have used any of our builds. Put on one zero, their energies agreed within 0.13 meV per atom in nine of ten, but about one magnetic run in fifty ended in another state."}, "notes": ["A learned potential took the relaxation's first steps, and DFT finished it. No distortion of lower symmetry was looked for, except any that an order of spins or orbitals brings, so the crystal may be unstable against one.", "The values with spin–orbit coupling rest on a further run, with no atom moved. All the others leave it out.", "The hull is built from a list of measured and predicted phases of these elements, in the same method. Most of those were relaxed by a learned potential and then loosely by DFT, which in a few left the potential's cell as it was.", "In our tests the cohesive energies of 22 transition metals missed by 0.4 eV per atom on average, and a compound carries its elements' errors in proportion.", "A label such as S1 counts that element's sites, in the structure's order.", "The formation energy is relative to bcc Rb, fcc Ir and orthorhombic S₈.", "The gap in r²SCAN is typically 20 to 30% too narrow, by our tests."], "values": {"formation_energy_eV_per_atom": -0.833, "energy_above_hull_meV_per_atom": 6, "cohesive_energy_eV_per_atom": 4.28, "band_gap_eV": 1.53, "gap_is_direct": false, "least_direct_gap_eV": 1.65, "density_g_per_cm3": 6.68, "volume_Å3_per_atom": 21.24, "magnetic_order": "none", "formation_energy_with_spin_orbit_eV_per_atom": -0.835, "band_gap_with_spin_orbit_eV": 1.51, "least_direct_gap_with_spin_orbit_eV": 1.6, "dimensions_of_bonding": 3, "is_polar": true, "nearest_neighbours_Å": {"Ir–S": 2.41, "Rb–S": 3.2}, "neighbours": {"Rb": "6 S (3 at 3.20 and 3 at 3.29 Å) [distorted RbS₆ trigonal prism]", "Ir": "6 S (3 at 2.41 and 3 at 2.42 Å) [IrS₆ octahedron, angles 80 to 101°]", "S1": "3 Ir at 2.41 Å and 3 Rb at 3.20 Å", "S2": "3 Ir at 2.42 Å and 3 Rb at 3.29 Å"}, "shortest_distances_of_other_pairs_Å": {"Rb–Ir": 3.62, "Rb–Rb": 3.71, "Ir–Ir": 3.71}, "lowest_mixture_of_other_formulas": [{"formula": "Rb2Ir3S6", "space_group": "C2/m", "share_of_atoms": 0.825, "formation_energy_eV_per_atom": -0.764, "structure_is_from": "Alexandria"}, {"formula": "Rb2S", "space_group": "Fm-3m", "share_of_atoms": 0.15, "formation_energy_eV_per_atom": -1.212, "structure_is_from": "the Materials Project"}, {"formula": "Ir", "share_of_atoms": 0.025}], "energy_above_that_mixture_meV_per_atom": -21}, "structure": {"cell": {"a": 3.715, "c": 21.324}, "sites": [["Rb", "3a", 0, 0, 0], ["Ir", "3a", 0, 0, 0.1699], ["S", "3a", 0, 0, 0.555], ["S", "3a", 0, 0, 0.7836]], "relaxed_in": "r²SCAN", "before_relaxation": {"source": "a calculated one from the Alexandria database", "space_group": "R3m", "cell": {"a": 3.755, "c": 21.292}, "sites": [["Rb", "3a", 0, 0, 0], ["Ir", "3a", 0, 0, 0.1704], ["S", "3a", 0, 0, 0.5547], ["S", "3a", 0, 0, 0.7848]]}}, "notes_on_the_results": {"notes": ["Through its 6 S, Ir shares edges with 6 Ir. That count leaves out Rb.", "The crystal lies 6 meV per atom above another structure of this formula, one from OQMD in space group R-3m. That structure has a formation energy of −0.839 eV per atom and 21.1 Å³ per atom, and is listed with 4 atoms in its primitive cell. On its own mesh of k-points, that structure's gap is 1.7 eV in r²SCAN.", "No moments survive from a start with parallel spins.", "The band gap is indirect, from a point near k = (0.02, 0.16, 1.33) to a point near k = (0, 0.25, 0.93). At their nearest, the two edges' k-points lie 0.20 Å⁻¹ apart. The least direct gap lies at a point near k = (0, 0.22, 1). Here k is in the reciprocal axes of the conventional cell."]}, "run_times": {"relaxation_and_ground_state": ["The learned potential PET-MAD, first guess at the structure, which DFT may not use (4 atoms): 9 s on 4 vCPUs (Intel Xeon).", "r²SCAN single point, 3 runs (4 atoms): from 5 s (81 k-points) to 9 s (500 k-points) on 4 vCPUs (Intel Xeon), summing to 22 s.", "r²SCAN relaxation (4 atoms, 108 k-points, 4 steps): 5 s on 4 vCPUs (Intel Xeon).", "r²SCAN single point with band energies, 4 runs (4 atoms, 108 k-points): from 7 s (bands at 19 k-points) to 10 s (bands at 96 k-points) on 4 vCPUs (Intel Xeon), summing to 32 s.", "r²SCAN+SOC single point with band energies (4 atoms, 81 k-points, bands at 14 k-points): 12 s on 4 vCPUs (Intel Xeon).", "Together these used 5.3 vCPU-minutes."]}}